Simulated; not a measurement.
{"formula": "PrIr4B4", "space_group": "P4_2/n", "property": "plasma frequency and Fermi velocity", "method": {"name": "r²SCAN", "program": "Our DFT code and BoltzTraP2 26.3.1", "known_error": "In our tests on 28 metals, its plasma frequencies missed the measured ones by 13% in the median and were mostly too high, most of all in the magnets Fe and FeSn, at 1.7 and 2.6 times the measured."}, "notes": ["BoltzTraP2 interpolated the bands from 324 irreducible k-points. The sums over the Fermi surface are at 300 K, without spin–orbit coupling. The plasma frequency is Drude's, unscreened. All electrons are taken to have one mean free path λ, which isn't calculated. Correlations that make electrons heavier are left out.", "The remaining notes are on the crystal's structure and ground state.", "Pr is calculated as trivalent, with its 4f electrons held in the core, so their moment and levels are left out. Its PAW file is pslibrary's, regenerated with an added f projector that was set by agreement with VASP.", "The ground state's values with spin–orbit coupling are our DFT code's without it, plus the changes that VASP finds in r²SCAN, since our DFT code can't add it with our PAW files that hold 4f electrons in the core."], "structure": {"origin_choice": 2, "cell": {"a": 7.688, "c": 3.962}, "sites": [["Pr", "2a", 0.25, 0.25, 0.25], ["Ir", "8g", 0.0905, 0.6409, 0.1426], ["B", "8g", 0.0292, 0.9081, 0.1437]], "relaxed_in": "r²SCAN", "starting_structure": "a calculated one from the Materials Project"}, "values": {"plasma_frequency_eV": 2.41, "rms_fermi_velocity_1e5_m_per_s": 3.33, "resistivity_times_mean_free_path_1e-16_ohm_m2": 30.5, "lowest_plasma_frequency_eV": 1.67, "highest_plasma_frequency_eV": 3.44, "resistivity_times_mean_free_path_along_best_axis_1e-16_ohm_m2": 16.7, "resistivity_times_mean_free_path_along_worst_axis_1e-16_ohm_m2": 51.9}, "ground_state": {"method": "r²SCAN", "program": "our DFT code", "energy_above_hull_meV_per_atom": 0, "magnetic_order_without_4f_moments": "none"}, "notes_on_the_results": {"notes": ["The plasma frequency is 1.67 eV in the ab plane and 3.44 along c, with a root mean square of 2.41. On their own k-mesh, these sums have 0.26 states per eV and atom at the Fermi level.", "The resistivity times λ is 51.9 × 10⁻¹⁶ Ω m² in the ab plane and 16.7 along c, with a harmonic mean of 30.5."]}, "run_times": {"this_property": ["Our DFT code, r²SCAN single point with band energies, 5 runs (18 atoms, 180 k-points): from 10 s (bands at 49 k-points) to 24 s (bands at 324 k-points) on 16 vCPUs (AMD EPYC), summing to 83 s.", "BoltzTraP2, band interpolation and Boltzmann transport, 3 runs (18 atoms, 6 bands): from 4 s (49 irreducible k-points) to 5 s (324 irreducible k-points) on 4 vCPUs (AMD EPYC), summing to 14 s.", "Together these used 23 vCPU-minutes."]}}